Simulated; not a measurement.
{"formula": "CaZrO3", "space_group": "Pbam", "property": "spin–orbit splittings at the band edges", "method": {"name": "r²SCAN with spin–orbit coupling", "program": "dft", "known_error": "In our tests on 11 semiconductors with no atom heavier than tellurium, r²SCAN's split-off energies were typically 5% under the measured ones (in Carrier and Wei, arXiv:cond-mat/0403409), while its gaps are usually too narrow, and its spin splittings have had only one test against measurement (Sakano et al., arXiv:1205.3005)."}, "notes": ["The bands, and so the gap, were made self-consistent with spin–orbit coupling, with no atom moved.", "The crystal has an inversion, which with time reversal keeps every level twofold, so no band's spins are split.", "The remaining notes are on the crystal's structure and ground state.", "The gap in r²SCAN is typically 20 to 30% too narrow, by our tests."], "values": {"r²SCAN_gap_without_the_coupling_eV": 4.3, "r²SCAN_gap_with_the_coupling_eV": 4.3, "valence_top_at": "Γ", "conduction_bottom_at": "Γ", "valence_spin_splitting_meV": 0, "valence_spin_splitting_coefficient_α_eV_Å": 0, "conduction_spin_splitting_meV": 0, "conduction_spin_splitting_coefficient_α_eV_Å": 0}, "structure": {"cell": {"a": 5.755, "b": 11.331, "c": 8.026}, "sites": [["Ca", "4g", 0.2116, 0.1371, 0], ["Ca", "4h", 0.2447, 0.112, 0.5], ["Zr", "8i", 0.2421, 0.3746, 0.2502], ["O", "4e", 0, 0, 0.3108], ["O", "4f", 0, 0.5, 0.32], ["O", "4g", 0.2315, 0.932, 0], ["O", "4h", 0.2461, 0.8166, 0.5], ["O", "8i", 0.0235, 0.7413, 0.1851]], "relaxed_in": "r²SCAN", "starting_structure": "a calculated one from the Materials Project"}, "ground_state": {"method": "r²SCAN", "program": "dft", "energy_above_hull_meV_per_atom": 27, "magnetic_order": "none"}, "notes_on_the_results": {"notes": ["Without the coupling, neither edge is a threefold level that lies clear of the other bands, so no split-off energy is given.", "The remaining notes are on the crystal's structure and ground state.", "The crystal's relaxation began in space group Pba2 with 40 atoms in the primitive cell, and ended within 0.03 Å of the higher symmetry of space group Pbam.", "The crystal lies 27 meV per atom above another structure of this formula, a measured one (COD 1532747) in space group Pnma."]}, "run_times": {"this_property": ["r²SCAN+SOC single point with band energies (40 atoms, 16 k-points, with a search for the band edges over many further k-points): 42 s on 16 vCPUs (AMD EPYC)."]}}